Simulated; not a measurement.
{"formula": "Sc5MgAg6", "space_group": "Immm", "property": "plasma frequency and Fermi velocity", "method": {"name": "r²SCAN", "program": "The DFT code and BoltzTraP2 26.3.1", "known_error": "In our tests on 28 metals, its plasma frequencies missed the measured ones by 13% in the median and were mostly too high, most of all in the magnets Fe and FeSn, at 1.7 and 2.6 times the measured."}, "notes": ["BoltzTraP2 interpolated the bands from 2800 irreducible k-points. The sums over the Fermi surface are at 300 K, without spin–orbit coupling. The plasma frequency is Drude's, unscreened. All electrons are taken to have one mean free path λ, which isn't calculated. Correlations that make electrons heavier are left out."], "values": {"plasma_frequency_eV": 4.17, "rms_fermi_velocity_1e5_m_per_s": 4.3, "resistivity_times_mean_free_path_1e-16_ohm_m2": 12.9, "lowest_plasma_frequency_eV": 3.79, "highest_plasma_frequency_eV": 4.69, "resistivity_times_mean_free_path_along_best_axis_1e-16_ohm_m2": 10.4, "resistivity_times_mean_free_path_along_worst_axis_1e-16_ohm_m2": 16.1}, "structure": {"cell": {"a": 4.802, "b": 6.807, "c": 14.423}, "sites": [["Sc", "2a", 0, 0, 0], ["Sc", "4i", 0, 0, 0.3344], ["Sc", "4j", 0.5, 0, 0.1681], ["Mg", "2d", 0.5, 0, 0.5], ["Ag", "4h", 0, 0.2537, 0.5], ["Ag", "8l", 0, 0.2468, 0.1671]], "relaxed_in": "r²SCAN", "starting_structure": "a calculated one from the Alexandria database"}, "ground_state": {"method": "r²SCAN", "program": "dft", "energy_above_hull_meV_per_atom": 9, "magnetic_order": "none"}, "notes_on_the_results": {"notes": ["The plasma frequency is 4.69 eV along b, 3.97 along a and 3.79 along c, with a root mean square of 4.17. On their own k-mesh, these sums have 0.71 states per eV and atom at the Fermi level.", "The resistivity times λ is 10.4 × 10⁻¹⁶ Ω m² along b, 13.6 along a and 16.1 along c, with a harmonic mean of 12.9."]}, "run_times": {"this_property": ["r²SCAN single point with band energies, 11 runs (12 atoms, 192 k-points): from 10 s (bands at 65 k-points) to 46 s (bands at 980 k-points) on 16 vCPUs (AMD EPYC), summing to 5.5 min.", "BoltzTraP2, band interpolation and Boltzmann transport, 5 runs (12 atoms, 8 bands): from 4 s (65 irreducible k-points) to 57 s (2,800 irreducible k-points) on 4 vCPUs (AMD EPYC), summing to 81 s.", "Together these used 93 vCPU-minutes."]}}